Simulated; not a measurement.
{"formula": "Ba2Cu2Zn15", "space_group": "R-3m", "property": "Bader charges", "method": {"name": "r²SCAN, with Bader's analysis of the density", "program": "our DFT code", "known_error": "In our tests on over 100 crystals, our DFT code's and VASP's mean charges of an element differed by 0.01 e in the median, and by about 0.3 e at most, in perchlorates, where our DFT code's match a calculation with all the electrons."}, "notes": ["Sites are numbered by element in the order of the structure's list, and are given only where an element's atoms differ by 0.05 e or more.", "A Bader charge is not an oxidation state: in a salt it's usually smaller, and in an alloy it also counts how the atoms share the space.", "Our own script averages the atoms' charges, and gives any maximum of the density on a bond between two like atoms of a non-metal or metalloid to those atoms.", "Electrons between the atoms, as in an electride, count as an atom's unless the density has a maximum there."], "structure": {"cell": {"a": 9.189, "c": 13.404}, "sites": [["Ba", "6c", 0, 0, 0.3437], ["Cu", "6c", 0, 0, 0.0971], ["Zn", "9d", 0.5, 0, 0.5], ["Zn", "18f", 0.2757, 0, 0], ["Zn", "18h", 0.1607, 0.8393, 0.1747]], "relaxed_in": "r²SCAN", "starting_structure": "a calculated one from the Alexandria database"}, "values": {"mean_charges_e": {"Ba": 1.12, "Cu": -0.17, "Zn": -0.13}, "charges_of_unlike_sites_e": {"Zn1": -0.08, "Zn2": -0.11, "Zn3": -0.16}, "mean_basin_volumes_Å3": {"Ba": 25.0, "Cu": 15.0, "Zn": 16.5}}, "ground_state": {"method": "r²SCAN", "program": "our DFT code", "energy_above_hull_meV_per_atom": 89, "magnetic_order": "none"}, "run_times": {"this_property": ["Our DFT code, r²SCAN single point with Bader charges (19 atoms, 7×7×7 k-mesh): 34 s on 16 vCPUs (Intel Xeon)."]}}